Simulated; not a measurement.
{"formula": "Ba12FeSi3S20", "space_group": "Pm", "property": "band gap and magnetic moments under pressure", "method": {"name": "r²SCAN+rVV10, from cells of slightly less and more volume with the shape and atoms relaxed, at 0 K", "program": "dft", "known_error": "In our tests of r²SCAN on nine mostly stiff crystals without moments, the gap's dE/d ln V was on average 1.0 eV from the measured one and its dE/dP 7 meV per GPa, though a soft crystal's error per GPa can be many times that, and those tests say nothing of a magnet's slopes."}, "notes": ["The remaining notes are on the crystal's structure and ground state.", "Without a U, the gap in r²SCAN+rVV10 of a compound with moments on an open d shell can be several times too narrow.", "r²SCAN+rVV10 can choose the wrong magnetic order, or give one to a crystal that really has none."], "caution": "Some of these results are doubtful; see the notes after them.", "values": {"gap_slope_with_pressure_meV_per_GPa": -8.9, "gap_slope_with_log_volume_eV": 0.4, "least_direct_gap_slope_with_log_volume_eV": 0.37, "log_moment_slope_with_log_volume": 0.26, "hydrostatic_bulk_modulus_GPa": 45.5}, "structure": {"cell": {"a": 8.536, "b": 9.531, "c": 11.88, "beta": 91.11}, "sites": [["Ba", "1a", 0, 0, 0], ["Ba", "1a", 0.2923, 0, 0.4903], ["Ba", "1b", 0.4936, 0.5, 0.4511], ["Ba", "1b", 0.7765, 0.5, 0.9513], ["Ba", "2c", 0.3134, 0.273, 0.792], ["Ba", "2c", 0.4733, 0.2294, 0.1582], ["Ba", "2c", 0.8011, 0.2374, 0.6514], ["Ba", "2c", 0.9656, 0.2696, 0.2947], ["Fe", "1a", 0.7049, 0, 0.3831], ["Si", "1a", 0.5808, 0, 0.8753], ["Si", "1b", 0.0811, 0.5, 0.5718], ["Si", "1b", 0.1962, 0.5, 0.0706], ["S", "1a", 0.0641, 0, 0.7252], ["S", "1a", 0.2095, 0, 0.2382], ["S", "1a", 0.3691, 0, 0.9643], ["S", "1a", 0.5362, 0, 0.6989], ["S", "1a", 0.7581, 0, 0.2007], ["S", "1a", 0.9223, 0, 0.4865], ["S", "1b", 0.0383, 0.5, 0.748], ["S", "1b", 0.2398, 0.5, 0.2472], ["S", "1b", 0.406, 0.5, 0.9804], ["S", "1b", 0.5672, 0.5, 0.71], ["S", "1b", 0.7101, 0.5, 0.2058], ["S", "1b", 0.8693, 0.5, 0.4785], ["S", "2c", 0.0756, 0.3143, 0.0275], ["S", "2c", 0.2007, 0.3142, 0.5308], ["S", "2c", 0.5799, 0.1952, 0.4217], ["S", "2c", 0.7019, 0.1852, 0.918]], "relaxed_in": "r²SCAN+rVV10", "starting_structure": "a calculated one from the Materials Project"}, "ground_state": {"method": "r²SCAN+rVV10", "program": "dft", "energy_above_hull_meV_per_atom": 4, "band_gap_eV": 0.43, "magnetic_order": "antiferromagnetic"}, "notes_on_the_results": {"notes": ["With 2% less and more volume (steps of 0.02 in ln V), and the shape and atoms relaxed, in the same magnetic order, the pressure changes by +0.95 and −0.87 GPa, which is a bulk modulus of 45.5 GPa. Each 1% of volume changes a by 0.38%, b by 0.22% and c by 0.41%, and the angles too.", "The r²SCAN+rVV10 gap changes by −6 meV when squeezed and by +10 meV when stretched, so dE/d ln V is 0.40 eV and dE/dP is −8.9 meV per GPa.", "The least direct gap changes by −6 meV when squeezed and by +9 meV when stretched, so its dE/d ln V is 0.37 eV and its dE/dP is −8.1 meV per GPa.", "The integral of the spin density's size, which is 0.14 μB per atom, changes by −0.50% when squeezed and by +0.52% when stretched, so d ln m/d ln V is 0.26.", "A slope of under 1 eV in the volume is within the method's error, so even its sign is unsure."]}, "run_times": {"this_property": ["r²SCAN+rVV10 relaxation in a fixed cell, 7 runs (72 atoms, 24 k-points, spin-polarised): from 2.0 min (3 steps) to 8.9 min (6 steps) on 16 vCPUs, summing to 49 min.", "r²SCAN+rVV10 single point with band energies, 3 runs (72 atoms, 24 k-points, bands at 29 k-points, spin-polarised): 6.5 to 7.1 min each on 16 vCPUs (Intel Xeon), summing to 20 min.", "Together these used 18 vCPU-hours."]}}